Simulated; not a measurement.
{"formula": "Ni5GeB2", "space_group": "I4/mcm", "property": "orbital make-up of the electronic states", "method": {"name": "r²SCAN, with Löwdin's projections of the states", "program": "our DFT code", "known_error": "In our tests on 61 crystals, our DFT code and VASP agreed within 0.05 eV on a centre and 1 point on a share nine times in ten, but another choice of orbitals often changes a share by 10 to 60% of itself, and typically moves a centre by 0.1 eV, or by 0.3 for an early metal's d and 0.7 for a metal's p."}, "notes": ["Our DFT code projects the states on free atoms' orbitals, made orthogonal by Löwdin's method, and our own script averages over energy, so counts and shares are approximate.", "A shell's centre is the mean energy of the middle 80% of its filled states, over all its element's atoms, and its marks are the means around their 10% and 90% points. Its count includes its share of the bonds, so a formally empty shell has one too.", "Energies are from the Fermi level, and states are counted down to −12 eV, or −17 for Ge 4s, Ge 4p and B 2p. A shell may have gaps between its marks, so its centre is a mean and needn't be a level. Weight in a distant band can pull a mark far out, and the centre too.", "Densities of states are of both spins, and are converged to about 5%, except beside narrow peaks and in dips. Those at the Fermi level are averaged over about 0.1 eV, so beside a steep edge they take in its tail.", "The rest of the states lies in shells that aren't named, such as most elements' outer s, or in no orbital, as between the atoms. Most metals' empty p shells aren't projected on, so their neighbours' counts and shares take in part of that weight."], "values": {"filled_shells": {"Ni 3d": {"electrons_per_atom": 8.8, "centre_eV": -2.44, "lower_mark_eV": -4.7, "upper_mark_eV": -0.9}, "Ge 4s": {"electrons_per_atom": 1.4, "centre_eV": -10.27, "lower_mark_eV": -11.9, "upper_mark_eV": -5.8}, "Ge 4p": {"electrons_per_atom": 3.2, "centre_eV": -4.77, "lower_mark_eV": -7.4, "upper_mark_eV": -1.8}, "B 2p": {"electrons_per_atom": 2.7, "centre_eV": -5.32, "lower_mark_eV": -9.1, "upper_mark_eV": -2.2}}, "states_at_the_fermi_level_per_eV_per_atom": 0.47, "mean_states_per_eV_per_atom_in_ranges_from_the_fermi_level": {"−1.5 to 0 eV": 1.06, "−0.3 to 0 eV": 0.51, "0 to 0.3 eV": 0.46, "0 to 1.5 eV": 0.35}, "shares_at_the_fermi_level_percent": {"Ni 3d": 70, "B 2p": 13, "Ge 4p": 9, "Ge 4s": 1, "the rest": 6}, "states_at_the_fermi_level_per_eV_per_atom_of_its_element": {"Ni 3d": 0.53, "Ge 4s": 0.047, "Ge 4p": 0.33, "B 2p": 0.25}}, "structure": {"cell": {"a": 5.51, "c": 10.231}, "sites": [["Ni", "4c", 0, 0, 0], ["Ni", "16l", 0.1707, 0.6707, 0.1316], ["Ge", "4a", 0, 0, 0.25], ["B", "8h", 0.3778, 0.8778, 0]], "relaxed_in": "r²SCAN", "starting_structure": "a calculated one from the Alexandria database"}, "ground_state": {"method": "r²SCAN", "program": "our DFT code", "energy_above_hull_meV_per_atom": 50, "magnetic_order": "none"}, "notes_on_the_results": {"notes": ["Within 1.5 eV of the Fermi level the density of states, per eV and atom and averaged over about 0.1 eV, is highest (2.42) at the lower end of that range. Within 1.5 eV of the Fermi level it is lowest (0.22) at +0.70 eV."]}, "run_times": {"this_property": ["Our DFT code, r²SCAN single point with density of states (16 atoms, 8×8×8 k-mesh, 14×14×14 k-mesh for the density of states): 59 s on 16 vCPUs (Intel Xeon)."]}}